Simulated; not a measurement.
{"formula": "CaSi2", "space_group": "R-3m", "property": "vacancy", "of": {"defect": "Ca vacancy", "charge": 0}, "method": {"name": "r²SCAN supercell, relaxed in a fixed cell", "program": "dft", "known_error": "In 25 pure metals the vacancy's energy was 0.3 eV from the measured one on average and up to 1.1 eV off; no alloy or metallic compound was checked, and of magnetic compounds only two oxides, whose O vacancies were 0.3 and 0.9 eV too high."}, "notes": ["It is in a supercell of 48 atoms that repeats every 10.3 Å.", "Its cell was run without spin, so no moment was looked for.", "In the compound the chemical potential of Ca is at most its element's, and wherever it is lower, the vacancy costs less by as much."], "structure": {"cell": {"a": 3.837, "c": 15.823}, "sites": [["Ca", "3a", 0, 0, 0], ["Si", "6c", 0, 0, 0.197]], "relaxed_in": "r²SCAN", "starting_structure": "a calculated one from the Materials Project"}, "values": {"formation_energy_with_its_atom_put_in_its_element_eV": 2.5, "the_same_with_no_atom_moved_eV": 2.65, "element_as": "fcc Ca (space group Fm-3m)", "change_of_net_moment_muB": null}, "ground_state": {"method": "r²SCAN", "program": "dft", "energy_above_hull_meV_per_atom": 0, "magnetic_order": "none"}, "notes_on_the_results": {"notes": ["Relaxing moves the nearest atoms: 8 Si by under 0.01 Å on average.", "A learned potential (PET-OMat) gave DFT its first guess, and found no other low minimum by pushing the atoms around this vacancy."]}, "run_times": {"this_property": ["The learned potential PET-OMat, relaxations of a supercell with a vacancy (47 atoms, 1 defect position): 22 s on 16 vCPUs (AMD EPYC).", "r²SCAN relaxation in a fixed cell (47 atoms, 3×3×3 k-mesh, 4 steps): 14 s on 16 vCPUs (AMD EPYC).", "r²SCAN single point (3 atoms, 2,800 k-points): 15 s on 16 vCPUs (AMD EPYC).", "r²SCAN single point, 2 runs: 3 s (3 atoms, 432 k-points) and 25 s (47 atoms, 3×3×3 k-mesh) on 4 vCPUs.", "r²SCAN single point (47 atoms, 175 k-points): 86 s on 4 vCPUs (Intel Xeon 6975P-C).", "r²SCAN relaxation in a fixed cell (48 atoms, 3×3×3 k-mesh, 3 steps): 35 s on 4 vCPUs (Intel Xeon 6975P-C).", "Together these used 24 vCPU-minutes.", "Its runs, timed or not, include those on the perfect crystal, but not any shared ones behind its element's energy."]}}